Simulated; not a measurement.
{"material": "amorphous SiO₂/largely crystalline HfO₂ with an oxide layer of 75% Ta and 25% Lu", "family": "dipole layers between amorphous silica and largely crystalline hafnia", "design": {"dopant": "Lu", "codopant": "Ta", "share": 75}, "added_cations_1e14_per_cm2": {"Lu": 1.81, "Ta": 5.44}, "method": "Learned potentials made this structure. NEP89 quenched the two films, and PET-MAD relaxed them, and then, with every mass set to 25 u, melted the middle of the stack at 5000 K, held it at 3200 K for 4.5 ps, cooled it to 1400 K in 9 ps and then to 100 K, and relaxed it. r²SCAN at 500 eV (PAW, Γ point, dipole correction) then relaxed it for up to 12 steps, towards 0.12 eV/Å. Atoms tagged 0 stayed where the potentials put them, and those tagged 2 moved as one body. The undoped stacks' and crystalline oxides' values were calculated beforehand in the DFT code, with the same PAW files. A threshold shift is the vacuum step of a blank, which is the same stack with a layer of HfO₂, less this stack's.", "check_against_measurements": "This method missed its check: for six elements, differences between mean shifts were 0.32 V off, where 0.25 was allowed and predicting no change gives 0.44. That supports a large change's direction, and not its size. The other quantities are unchecked. No measured shift was compared for Lu.", "limits": "There is no silicon channel, gate metal or fixed charge, and the layer was put at the interface by hand. The potentials have no explicit long-range electrostatics. PET-MAD's energies favour large dipoles more than r²SCAN's do, so it probably exaggerates differences between layers. The slab's free faces can set its gap. The melt's height is fixed by an assumed volume for each oxide, which the added thickness mostly repeats.", "note": "This is one small glass. Its step scatters from glass to glass by 0.6 to 1.2 V, depending on the layer, so only the mean of many is a prediction. A state's shares are as the DFT code divides it among the atoms, and another division would give other shares.", "zero_of_the_shifts": "The blank only adds HfO₂ to HfO₂, which should shift nothing, yet its vacuum step lies 0.26 ± 0.05 V from that of the stack with no layer, for an unknown cause. So the zero of these shifts is unsure by about that much, and those from the blank were mostly more negative than the measured ones.", "threshold_shift_of_all_cells_V": {"mean": 0.035, "standard_error": 0.078, "cells": 127, "mean_from_the_stack_with_no_layer": 0.296}, "r2SCAN": {"vacuum_step_hafnia_less_silica_eV": -0.176, "slab_gap_eV": 4.061, "highest_filled_state_shares": {"O": 0.95, "Si": 0.0, "Hf": 0.05, "Lu": 0.0, "Ta": 0.0}, "lowest_empty_state_shares": {"O": 0.41, "Si": 0.04, "Hf": 0.03, "Lu": 0.01, "Ta": 0.51}, "threshold_shift_V": -1.413, "largest_force_left_eV_per_angstrom": 0.089, "dopants": {"Lu": {"effective_coordination_number": 4.18, "oxygen_bond_angstrom": 2.13, "share_of_its_oxygens_on_Si": 0.38, "share_of_its_oxygens_on_Hf": 0.38}, "Ta": {"effective_coordination_number": 5.0, "oxygen_bond_angstrom": 1.936, "share_of_its_oxygens_on_Si": 0.23, "share_of_its_oxygens_on_Hf": 0.5}}, "Si_O_Si_bridges": 41, "oxygens_on_one_Si": 13, "O_O_bonds": 0}, "structure_from_the_learned_potentials": {"cell_angstrom": [10.5, 10.5, 30.0], "elements": "O Si O O Si O O O O O O O Si Si O O Si Si O O Si O O O O O O Si Si O Si Si O Si Si Si O Si O O O Si Si O O O O O Si Si O O Si Si O O O O O O Si O O O O Si O O O O Si O O O O Hf O O Hf O O O O O O O Hf O O O O O O Hf O O O O Hf O O O Hf Hf O O Hf Hf O O O O O O O O Hf O Hf O Hf Hf O Hf O Hf O Hf O Hf Hf O Hf O O Hf O Hf Hf O O Hf O Hf O O O O O O O Lu O Ta O Ta O O Ta O O O Ta Lu O Ta Ta O O O", "tags": "11101010001001110000010010011111101100010101111100010010000101001011001012222211221111222121212211221211112221111112122212222121211121212221121111111111111111111111111111", "positions_angstrom": [[1.283, 7.107, 12.357], [2.048, 8.53, 12.222], [9.968, 1.607, 11.398], [10.174, 3.996, 5.403], [2.876, 2.176, 11.445], [6.128, 1.006, 5.881], [5.636, 1.431, 10.33], [4.032, 7.667, 8.505], [0.287, 7.834, 7.719], [8.171, 8.088, 8.069], [0.744, 5.704, 15.796], [9.475, 1.37, 5.795], [5.433, 10.312, 6.776], [2.894, 4.027, 9.647], [9.654, 8.261, 10.069], [8.821, 0.4, 13.706], [9.619, 8.668, 8.469], [2.504, 10.096, 7.037], [2.319, 4.42, 5.782], [2.261, 8.677, 6.235], [0.765, 8.012, 6.175], [7.123, 7.238, 10.132], [1.303, 0.606, 6.664], [10.314, 9.224, 5.564], [8.77, 6.054, 11.583], [5.412, 8.695, 6.458], [7.575, 3.194, 5.705], [10.368, 1.835, 16.359], [5.138, 0.199, 11.27], [2.048, 5.224, 10.33], [7.666, 4.946, 12.067], [9.007, 2.587, 10.6], [9.95, 3.779, 9.934], [4.936, 7.294, 7.2], [4.736, 4.752, 12.228], [2.013, 5.709, 11.964], [6.409, 2.52, 8.008], [6.594, 1.3, 9.069], [6.242, 6.45, 7.648], [2.324, 2.516, 9.905], [8.523, 5.543, 8.627], [8.482, 7.554, 10.997], [10.264, 0.127, 6.448], [8.092, 1.593, 9.662], [1.429, 4.25, 20.538], [3.638, 5.936, 12.196], [6.13, 5.152, 11.5], [6.182, 10.361, 12.4], [9.132, 2.937, 6.112], [0.816, 5.0, 6.036], [6.099, 10.469, 8.258], [2.49, 8.389, 10.676], [6.217, 2.586, 6.382], [9.75, 4.507, 8.501], [8.746, 1.679, 16.151], [9.269, 3.171, 7.716], [0.504, 5.069, 7.634], [4.152, 6.164, 6.324], [0.719, 6.55, 5.471], [4.764, 9.45, 10.3], [3.755, 4.588, 6.555], [1.385, 4.659, 12.951], [2.544, 9.824, 8.629], [3.454, 4.271, 8.118], [8.13, 8.574, 12.145], [7.463, 6.754, 8.64], [3.932, 3.612, 11.169], [8.08, 3.452, 11.636], [3.888, 0.28, 6.635], [4.923, 3.544, 6.056], [3.494, 8.834, 9.519], [9.679, 10.195, 7.911], [0.469, 0.558, 17.177], [2.711, 2.45, 22.577], [10.485, 2.442, 22.771], [4.115, 7.692, 23.067], [2.743, 0.693, 24.528], [7.995, 0.694, 24.528], [10.484, 4.073, 19.037], [0.97, 9.405, 19.095], [10.479, 5.938, 22.776], [7.989, 4.193, 24.542], [7.584, 5.155, 13.681], [6.574, 0.961, 20.455], [8.495, 8.337, 14.757], [0.524, 1.896, 14.854], [9.362, 4.189, 23.067], [2.739, 4.19, 24.537], [0.304, 0.687, 24.586], [6.366, 3.453, 16.007], [2.702, 5.936, 22.58], [1.379, 0.648, 20.787], [7.952, 5.936, 22.581], [7.785, 5.786, 20.435], [7.962, 2.452, 22.581], [10.486, 9.437, 22.768], [5.905, 9.287, 14.726], [3.689, 7.684, 20.946], [1.453, 2.441, 24.159], [7.992, 7.69, 24.532], [8.993, 9.503, 19.009], [5.55, 7.696, 24.597], [0.19, 0.924, 13.048], [10.43, 0.639, 19.307], [1.05, 2.347, 19.071], [9.169, 4.133, 20.775], [4.115, 4.193, 23.066], [6.704, 2.444, 24.164], [5.232, 9.441, 22.775], [8.883, 2.273, 18.714], [0.151, 3.353, 16.902], [1.088, 5.683, 18.517], [8.639, 7.676, 20.805], [1.05, 7.482, 20.621], [4.212, 2.495, 19.224], [0.3, 7.69, 24.592], [10.155, 7.728, 19.163], [5.555, 0.693, 24.589], [9.367, 7.688, 23.064], [5.548, 4.193, 24.595], [7.644, 9.612, 20.464], [4.121, 0.695, 23.063], [2.74, 7.689, 24.534], [6.699, 5.942, 24.167], [5.236, 2.445, 22.774], [7.748, 2.541, 20.488], [5.228, 5.944, 22.78], [2.525, 9.347, 20.472], [2.71, 9.44, 22.578], [2.504, 6.074, 20.284], [5.032, 0.434, 19.161], [9.09, 0.79, 20.923], [1.452, 9.437, 24.159], [3.442, 9.844, 15.904], [7.962, 9.44, 22.579], [2.019, 9.146, 17.252], [0.298, 4.188, 24.593], [9.372, 0.689, 23.061], [6.702, 9.441, 24.161], [3.887, 0.539, 20.942], [6.008, 9.218, 19.516], [1.448, 5.937, 24.163], [3.657, 5.27, 18.607], [2.527, 2.397, 20.466], [6.144, 5.988, 19.363], [7.589, 5.839, 16.217], [3.707, 0.838, 11.72], [2.668, 7.539, 15.84], [1.069, 9.731, 12.619], [6.694, 3.37, 18.702], [5.03, 4.221, 13.692], [9.405, 6.861, 15.867], [3.284, 10.095, 18.634], [4.222, 8.488, 14.875], [3.378, 8.624, 13.2], [5.121, 4.366, 19.473], [6.534, 4.126, 20.996], [9.119, 5.897, 18.885], [7.304, 2.323, 17.185], [2.674, 7.569, 18.326], [1.841, 2.164, 12.634], [3.078, 4.592, 16.08], [2.304, 6.009, 16.975], [1.475, 3.919, 14.866], [5.13, 6.7, 15.103], [6.286, 5.178, 15.092], [7.576, 9.532, 13.664], [0.116, 8.004, 17.172], [3.914, 4.367, 20.973], [6.209, 0.922, 17.493]]}, "structure_after_r2SCAN": {"cell_angstrom": [10.5, 10.5, 30.0], "elements": "O Si O O Si O O O O O O O Si Si O O Si Si O O Si O O O O O O Si Si O Si Si O Si Si Si O Si O O O Si Si O O O O O Si Si O O Si Si O O O O O O Si O O O O Si O O O O Si O O O O Hf O O Hf O O O O O O O Hf O O O O O O Hf O O O O Hf O O O Hf Hf O O Hf Hf O O O O O O O O Hf O Hf O Hf Hf O Hf O Hf O Hf O Hf Hf O Hf O O Hf O Hf Hf O O Hf O Hf O O O O O O O Lu O Ta O Ta O O Ta O O O Ta Lu O Ta Ta O O O", "tags": "11101010001001110000010010011111101100010101111100010010000101001011001012222211221111222121212211221211112221111112122212222121211121212221121111111111111111111111111111", "positions_angstrom": [[1.282, 7.011, 12.294], [1.995, 8.468, 12.224], [10.02, 1.538, 11.322], [10.174, 3.996, 5.403], [2.755, 2.185, 11.459], [6.128, 1.006, 5.881], [5.628, 1.421, 10.326], [4.032, 7.667, 8.505], [0.287, 7.834, 7.719], [8.171, 8.088, 8.069], [0.525, 5.317, 15.535], [9.475, 1.37, 5.795], [5.433, 10.312, 6.776], [2.865, 4.012, 9.625], [9.613, 8.248, 10.078], [8.719, 0.272, 13.623], [9.619, 8.668, 8.469], [2.504, 10.096, 7.037], [2.319, 4.42, 5.782], [2.261, 8.677, 6.235], [0.765, 8.012, 6.175], [7.083, 7.188, 10.122], [1.303, 0.606, 6.664], [10.314, 9.224, 5.564], [8.727, 6.086, 11.666], [5.412, 8.695, 6.458], [7.575, 3.194, 5.705], [9.916, 1.659, 16.265], [5.061, 0.217, 11.262], [2.069, 5.288, 10.201], [7.68, 4.9, 12.121], [9.041, 2.576, 10.608], [9.958, 3.784, 9.932], [4.936, 7.294, 7.2], [4.755, 4.721, 12.106], [2.132, 5.72, 11.825], [6.409, 2.52, 8.008], [6.594, 1.3, 9.069], [6.242, 6.45, 7.648], [2.18, 2.556, 9.936], [8.523, 5.543, 8.627], [8.416, 7.552, 11.001], [10.264, 0.127, 6.448], [8.081, 1.621, 9.676], [0.906, 3.974, 20.425], [3.762, 5.992, 11.974], [6.193, 5.011, 11.425], [6.017, 10.413, 12.478], [9.132, 2.937, 6.112], [0.816, 5.0, 6.036], [6.099, 10.469, 8.258], [2.458, 8.409, 10.677], [6.217, 2.586, 6.382], [9.75, 4.507, 8.501], [8.301, 1.423, 16.0], [9.269, 3.171, 7.716], [0.504, 5.069, 7.634], [4.152, 6.164, 6.324], [0.719, 6.55, 5.471], [4.752, 9.442, 10.302], [3.755, 4.588, 6.555], [1.682, 4.544, 12.75], [2.544, 9.824, 8.629], [3.454, 4.271, 8.118], [7.913, 8.632, 12.031], [7.463, 6.754, 8.64], [3.891, 3.588, 11.095], [8.214, 3.423, 11.739], [3.888, 0.28, 6.635], [4.923, 3.544, 6.056], [3.481, 8.827, 9.527], [9.679, 10.195, 7.911], [0.006, 0.347, 17.035], [2.124, 2.135, 22.475], [9.898, 2.127, 22.67], [3.528, 7.376, 22.965], [2.156, 0.378, 24.426], [7.408, 0.379, 24.427], [9.989, 3.815, 18.934], [0.477, 9.09, 18.909], [9.892, 5.623, 22.674], [7.402, 3.878, 24.441], [7.516, 5.091, 13.73], [6.028, 0.629, 20.386], [8.33, 8.154, 14.569], [0.205, 1.821, 14.809], [8.775, 3.874, 22.966], [2.152, 3.875, 24.436], [-0.282, 0.372, 24.485], [6.047, 3.293, 15.968], [2.116, 5.621, 22.478], [0.828, 0.306, 20.675], [7.366, 5.621, 22.48], [7.266, 5.468, 20.328], [7.375, 2.137, 22.48], [9.899, 9.122, 22.666], [5.734, 9.083, 14.697], [3.148, 7.377, 20.853], [0.866, 2.126, 24.058], [7.405, 7.374, 24.431], [8.498, 9.176, 18.874], [4.964, 7.381, 24.495], [0.059, 0.802, 13.019], [9.923, 0.322, 19.175], [0.527, 2.042, 19.008], [8.605, 3.798, 20.677], [3.528, 3.878, 22.965], [6.117, 2.129, 24.062], [4.645, 9.126, 22.674], [8.334, 1.859, 18.612], [-0.456, 3.132, 16.936], [0.629, 5.372, 18.326], [8.099, 7.366, 20.685], [0.513, 7.17, 20.45], [3.688, 2.186, 19.102], [-0.286, 7.375, 24.49], [9.646, 7.418, 18.984], [4.968, 0.378, 24.488], [8.78, 7.372, 22.962], [4.961, 3.878, 24.494], [7.144, 9.288, 20.343], [3.534, 0.379, 22.962], [2.153, 7.374, 24.433], [6.112, 5.627, 24.066], [4.649, 2.13, 22.673], [7.214, 2.206, 20.4], [4.642, 5.629, 22.679], [1.982, 9.042, 20.37], [2.123, 9.125, 22.477], [1.993, 5.768, 20.175], [4.548, 0.129, 19.046], [8.554, 0.457, 20.808], [0.865, 9.122, 24.058], [3.202, 9.578, 15.951], [7.375, 9.125, 22.478], [1.638, 8.821, 17.154], [-0.289, 3.873, 24.492], [8.785, 0.374, 22.96], [6.115, 9.126, 24.06], [3.344, 0.247, 20.828], [5.529, 8.915, 19.345], [0.861, 5.622, 24.062], [3.159, 4.965, 18.531], [2.004, 2.078, 20.362], [5.67, 5.624, 19.194], [7.387, 5.678, 16.217], [3.603, 0.846, 11.621], [2.386, 7.266, 15.759], [0.965, 9.615, 12.648], [6.197, 3.022, 18.63], [4.95, 4.168, 13.573], [9.191, 6.509, 15.543], [2.799, 9.775, 18.571], [4.045, 8.284, 14.93], [3.288, 8.518, 13.219], [4.623, 4.017, 19.4], [5.97, 3.802, 20.907], [8.655, 5.572, 18.836], [6.874, 2.004, 17.118], [2.235, 7.255, 18.239], [1.788, 2.07, 12.728], [2.861, 4.327, 16.015], [1.951, 5.71, 16.882], [1.485, 3.649, 14.592], [4.905, 6.49, 15.187], [6.091, 5.009, 15.109], [7.402, 9.452, 13.645], [-0.256, 7.628, 16.982], [3.369, 4.036, 20.87], [5.715, 0.636, 17.355]]}, "run_times": ["melt and quench of 2 cells with the learned potential PET-MAD, 64 runs (170 atoms): 3,289 to 6,056 s each on 4 vCPUs (AMD EPYC, Intel Xeon).", "r²SCAN relaxation, 127 runs (170 atoms): 133 to 1,243 s each on 16 vCPUs (AMD EPYC, Intel Xeon).", "HSE06 single point, 4 runs (170 atoms): 658 to 1,104 s each on 16 vCPUs (AMD EPYC, Intel Xeon)."]}